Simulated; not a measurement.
{"formula": "RbBiIF3", "space_group": "C2/m", "property": "effective masses", "method": {"name": "r²SCAN without spin–orbit coupling or phonons, as the bare bands' conductivity masses, averaged over each edge's carriers at 300 K", "program": "The DFT code and BoltzTraP2 26.3.1", "known_error": "Without spin–orbit coupling, masses in compounds of Tl, Pb, Bi, Po or At can be far off, and in our tests on two lead chalcogenides were about four times the measured ones or more."}, "notes": ["A carrier's mass is the harmonic mean over directions.", "The distance to the next band is the least at one k-point, among the states within 0.1 eV of the edge.", "Spin–orbit coupling on its heavy atoms can change the masses markedly.", "Values are capped at 50 mₑ. A heavier mass is only rough, and the interpolation's noise can make it far too light.", "Coordinates of k are in the reciprocal axes of the conventional cell.", "The remaining notes are on the crystal's structure and ground state.", "Without spin–orbit coupling, the gap in r²SCAN of a compound of Pb, Bi or Po can be far wider than the real one, as it is in PbTe and Bi₂Te₃.", "With spin–orbit coupling a gap in r²SCAN is usually too narrow, so it needn't be nearer the real one than the gap without."], "caution": "Some of these results are doubtful; see the notes after them.", "values": {"electron_mass_mₑ": 1.7, "electron_masses_by_direction_mₑ": {"along b": 0.62, "at 24° from [101]": 14, "at 3° from [10−1]": 16}, "electron_density_of_states_mass_mₑ": 6.6, "effective_density_of_conduction_states_at_300_K_per_cm3": 4.3e+20, "conduction_bottom_at": "near k = (0, 0.5, 0)", "distance_to_the_next_conduction_band_eV": 0.15, "hole_mass_mₑ": 0.96, "hole_masses_by_direction_mₑ": {"along b": 0.37, "along a": 2.4, "normal to the ab plane": "over 50"}, "hole_density_of_states_mass_mₑ": 2.8, "effective_density_of_valence_states_at_300_K_per_cm3": 1.2e+20, "valence_top_at": "zone-boundary point k = (1, 0, 0)", "distance_to_the_next_valence_band_eV": 0.16}, "structure": {"cell": {"a": 15.435, "b": 4.255, "c": 9.779, "beta": 114.74}, "sites": [["Rb", "4i", 0.1674, 0, 0.1211], ["Bi", "4i", 0.4792, 0, 0.2819], ["I", "4i", 0.145, 0, 0.5655], ["F", "4i", 0.0295, 0, 0.8066], ["F", "4i", 0.3499, 0, 0.0874], ["F", "4i", 0.4297, 0, 0.8258]], "relaxed_in": "r²SCAN", "starting_structure": "a calculated one from the Alexandria database"}, "ground_state": {"method": "r²SCAN", "program": "dft", "energy_above_hull_meV_per_atom": 25, "magnetic_order": "none"}, "notes_on_the_results": {"notes": ["Holes, whose edge lies at the zone-boundary point k = (1, 0, 0): 0.37 mₑ along b, 2.41 along a and 2900 normal to the ab plane, with a harmonic mean of 0.96. Their density-of-states mass, with all bands and valleys, is 2.84 mₑ. At the edge's own wavevector, the next band lies 0.46 eV lower. Among the states within 0.1 eV of the edge, that vertical distance falls to about 0.16 eV.", "HSE06 puts the conduction bottom near k = (0.06, 0.3, −0.02), so the electrons' masses may differ from these."]}, "run_times": {"this_property": ["r²SCAN single point with band energies, 5 runs (12 atoms, 36 k-points): from 7 s (bands at 58 k-points) to 21 s (bands at 320 k-points) on 16 vCPUs (Intel Xeon), summing to 77 s.", "r²SCAN single point with band energies, 2 runs (12 atoms, 36 k-points): 13 s (bands at 1 k-point) and 23 s (bands at 40 k-points) on 4 vCPUs (Intel Xeon).", "BoltzTraP2, band interpolation and Boltzmann transport (12 atoms, 5 bands, 622 irreducible k-points): 34 s on 4 vCPUs (AMD EPYC).", "Together these used 25 vCPU-minutes."]}}